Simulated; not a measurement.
{"formula": "HfCuZn2", "space_group": "Cmcm", "property": "Bader charges", "method": {"name": "r²SCAN, with Bader's analysis of the density", "program": "our DFT code", "known_error": "In our tests on over 100 crystals, our DFT code's and VASP's mean charges of an element differed by 0.01 e in the median, and by about 0.3 e at most, in perchlorates, where our DFT code's match a calculation with all the electrons."}, "notes": ["Sites are numbered by element in the order of the structure's list, and are given only where an element's atoms differ by 0.05 e or more.", "A Bader charge is not an oxidation state: in a salt it's usually smaller, and in an alloy it also counts how the atoms share the space.", "Our own script averages the atoms' charges, and gives any maximum of the density on a bond between two like atoms of a non-metal or metalloid to those atoms.", "Electrons between the atoms, as in an electride, count as an atom's unless the density has a maximum there.", "The values leave out spin–orbit coupling."], "structure": {"cell": {"a": 3.071, "b": 18.999, "c": 4.197}, "sites": [["Hf", "4c", 0, 0.102, 0.25], ["Cu", "4c", 0, 0.3403, 0.25], ["Zn", "4c", 0, 0.4677, 0.25], ["Zn", "4c", 0, 0.7344, 0.25]], "relaxed_in": "r²SCAN", "starting_structure": "a calculated one from the Alexandria database"}, "values": {"mean_charges_e": {"Hf": 1.43, "Cu": -0.74, "Zn": -0.34}, "charges_of_unlike_sites_e": {"Zn1": -0.61, "Zn2": -0.08}, "mean_basin_volumes_Å3": {"Hf": 15.1, "Cu": 15.5, "Zn": 15.3}}, "ground_state": {"method": "r²SCAN", "program": "our DFT code", "energy_above_hull_meV_per_atom": 51, "magnetic_order": "none"}, "run_times": {"this_property": ["Our DFT code, r²SCAN single point with Bader charges (8 atoms, 720 k-points): 55 s on 4 vCPUs (Intel Xeon)."]}}